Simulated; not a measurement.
{"formula": "KZn(HPO4)(H2PO4)·H2O", "space_group": "P-1", "property": "band gap under pressure", "method": {"name": "r²SCAN, from cells of slightly less and more volume with the shape and atoms relaxed, at 0 K", "program": "dft", "known_error": "In our tests of r²SCAN on nine mostly stiff crystals without moments, the gap's dE/d ln V was on average 1.0 eV from the measured one and its dE/dP 7 meV per GPa, though a soft crystal's error per GPa can be many times that."}, "notes": ["The remaining notes are on the crystal's structure and ground state.", "The gap in r²SCAN is typically 20 to 30% too narrow, by our tests."], "caution": "The crystal's structure or ground state is in some doubt; see the notes after the results.", "values": {"gap_slope_with_pressure_meV_per_GPa": 49.3, "gap_slope_with_log_volume_eV": -1.32, "least_direct_gap_slope_with_log_volume_eV": -1.32, "hydrostatic_bulk_modulus_GPa": 26.9}, "structure": {"cell": {"a": 7.576, "b": 7.809, "c": 7.928, "alpha": 64.64, "beta": 84.81, "gamma": 72.64}, "sites": [["K", "2i", 0.1374, 0.2776, 0.2202], ["Zn", "2i", 0.2595, 0.7321, 0.03], ["H", "2i", 0.1429, 0.7861, 0.4314], ["H", "2i", 0.2034, 0.4209, 0.5703], ["H", "2i", 0.4436, 0.8323, 0.2748], ["H", "2i", 0.4729, 0.7977, 0.542], ["H", "2i", 0.4576, 0.0203, 0.7318], ["P", "2i", 0.0804, 0.1792, 0.7405], ["P", "2i", 0.3799, 0.5488, 0.7452], ["O", "2i", 0.0298, 0.6993, 0.1578], ["O", "2i", 0.0479, 0.9007, 0.3351], ["O", "2i", 0.1615, 0.3122, 0.5608], ["O", "2i", 0.2359, 0.0036, 0.86], ["O", "2i", 0.2594, 0.5655, 0.9068], ["O", "2i", 0.2623, 0.585, 0.5807], ["O", "2i", 0.436, 0.932, 0.3218], ["O", "2i", 0.4747, 0.6546, 0.1865], ["O", "2i", 0.4843, 0.7133, 0.6812]], "relaxed_in": "r²SCAN", "starting_structure": "a measured one from the Crystallography Open Database"}, "ground_state": {"method": "r²SCAN", "program": "dft", "energy_above_hull_meV_per_atom": 0, "band_gap_eV": 5.25, "magnetic_order": "none"}, "notes_on_the_results": {"notes": ["With 2% less and more volume (steps of 0.02 in ln V), and the shape and atoms relaxed, the pressure changes by +0.57 and −0.51 GPa, which is a bulk modulus of 26.9 GPa. Each 1% of volume changes a by 0.16%, b by 0.32% and c by 0.75%, and the angles too.", "The r²SCAN gap changes by +30 meV when squeezed and by −23 meV when stretched, so dE/d ln V is −1.32 eV and dE/dP is 49.3 meV per GPa.", "The gap stays direct, so the least direct gap has nearly the same slope.", "The remaining notes are on the crystal's structure and ground state.", "Learned potentials relaxed some other structures of this formula and put them higher, and DFT didn't calculate them, so one may still be lower."]}, "run_times": {"this_property": ["r²SCAN relaxation in a fixed cell, 9 runs (36 atoms, 120 k-points): from 44 s (4 steps) to 82 s (8 steps) on 16 vCPUs (AMD EPYC), summing to 10 min.", "r²SCAN single point with band energies, 3 runs (36 atoms, 3×3×3 k-mesh, bands at 76 k-points): 16 to 18 s each on 16 vCPUs (AMD EPYC), summing to 51 s.", "Together these used 3.0 vCPU-hours."]}}